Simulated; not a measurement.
{"formula": "C19H14ClCuN3O", "space_group": "P-1", "property": "electric field gradients and quadrupole couplings", "method": {"name": "r²SCAN+rVV10", "program": "dft", "known_error": "In our tests on 74 crystals, none a known magnet or with a U, 83 quadrupole couplings lay typically 10% from the measured ones, but small ones can be far off, and in four salts with nearly degenerate d orbitals Fe's Mössbauer splittings were mostly 1.6 to 3 times too large."}, "notes": ["The gradients are for atoms at rest. Vzz is the tensor's principal value of largest size. A coupling is the size of eQVzz/h, for the isotope's tabulated quadrupole moment Q (Stone, IAEA, INDC(NDS)-0833, 2021). A site's number counts its element's sites in the structure's order.", "The gradients are those of the magnetic state, whose order, uneven filling of the orbitals or slight distortion can give a site a gradient or an asymmetry that the structure's symmetry forbids. Where it makes a site's atoms differ, the largest is given. An NQR line leaves out the hyperfine field of that order, which would split it.", "Our tests had no ²H, and no ¹⁴N in a molecule. Where water or a CH₃, NH₃ or NH₄ group turns, a measured coupling is an average, and can be far smaller.", "The remaining notes are on the crystal's structure and ground state.", "r²SCAN binds monovalent Cu in oxides too weakly against divalent Cu and the metal, by about 0.1 eV for each Cu atom in our test against measurement. So it makes Cu₂O unstable against CuO and Cu, though the real one is stable. r²SCAN binds monovalent Cu in halides too weakly against divalent Cu and the metal, by 0.3 to 0.5 eV for each Cu atom in our tests against measurement. So it makes the real CuCl, CuBr and CuI unstable, and halides with less Cu too stable.", "Without a U, the gap in r²SCAN+rVV10 of a compound with moments on an open d shell can be several times too narrow.", "r²SCAN+rVV10 can choose the wrong magnetic order, or give one to a crystal that really has none."], "caution": "Some of these results are doubtful; see the notes after them.", "structure": {"cell": {"a": 7.057, "b": 10.104, "c": 12.268, "alpha": 101, "beta": 93.75, "gamma": 107.52}, "sites": [["N", "2i", 0.1263, 0.0499, 0.3375], ["N", "2i", 0.1596, 0.0209, 0.798], ["N", "2i", 0.2011, 0.1232, 0.266], ["H", "2i", 0.0587, 0.6622, 0.3647], ["H", "2i", 0.115, 0.4263, 0.1986], ["H", "2i", 0.11, 0.6257, 0.1076], ["H", "2i", 0.1017, 0.1316, 0.5593], ["H", "2i", 0.1529, 0.4683, 0.4268], ["H", "2i", 0.2066, 0.3317, 0.9387], ["H", "2i", 0.2007, 0.7306, 0.7587], ["H", "2i", 0.2346, 0.9136, 0.4625], ["H", "2i", 0.3801, 0.7529, 0.1942], ["H", "2i", 0.4138, 0.0817, 0.912], ["H", "2i", 0.4106, 0.5244, 0.5899], ["H", "2i", 0.4564, 0.2775, 0.6284], ["H", "2i", 0.4938, 0.969, 0.624], ["H", "2i", 0.474, 0.5059, 0.0992], ["Cu", "2i", 0.0391, 0.098, 0.1244], ["C", "2i", 0.0269, 0.4423, 0.8713], ["C", "2i", 0.0248, 0.5539, 0.8204], ["C", "2i", 0.0702, 0.0325, 0.7002], ["C", "2i", 0.1741, 0.687, 0.4352], ["C", "2i", 0.1751, 0.1254, 0.6375], ["C", "2i", 0.2063, 0.4186, 0.8988], ["C", "2i", 0.202, 0.6423, 0.7965], ["C", "2i", 0.2271, 0.5781, 0.47], ["C", "2i", 0.2716, 0.8278, 0.4905], ["C", "2i", 0.3515, 0.097, 0.834], ["C", "2i", 0.3727, 0.2051, 0.676], ["C", "2i", 0.3723, 0.6096, 0.5616], ["C", "2i", 0.386, 0.2165, 0.2807], ["C", "2i", 0.3843, 0.5091, 0.8779], ["C", "2i", 0.384, 0.6213, 0.8265], ["C", "2i", 0.4209, 0.2808, 0.1859], ["C", "2i", 0.419, 0.8595, 0.5808], ["C", "2i", 0.464, 0.1897, 0.7749], ["C", "2i", 0.4687, 0.7507, 0.6187], ["O", "2i", 0.2784, 0.2538, 0.1076], ["Cl", "2i", 0.1622, 0.8985, 0.0249]], "relaxed_in": "r²SCAN+rVV10", "starting_structure": "a measured one from the Crystallography Open Database"}, "values": {"sites": {"N1": {"Vzz_1e21_V_per_m2": -7.62, "asymmetry": 0.8, "isotope": "14N", "quadrupole_coupling_size_MHz": 3.76, "highest_NQR_line_MHz": 3.58}, "N2": {"Vzz_1e21_V_per_m2": -4.87, "asymmetry": 0.34, "isotope": "14N", "quadrupole_coupling_size_MHz": 2.41, "highest_NQR_line_MHz": 2.01}, "N3": {"Vzz_1e21_V_per_m2": -6.8, "asymmetry": 0.06, "isotope": "14N", "quadrupole_coupling_size_MHz": 3.36, "highest_NQR_line_MHz": 2.57}, "H1": {"Vzz_1e21_V_per_m2": 2.85, "asymmetry": 0.06, "isotope": "2H", "quadrupole_coupling_size_MHz": 0.197, "highest_NQR_line_MHz": 0.15}, "H2": {"Vzz_1e21_V_per_m2": 2.89, "asymmetry": 0.07, "isotope": "2H", "quadrupole_coupling_size_MHz": 0.2, "highest_NQR_line_MHz": 0.154}, "H3": {"Vzz_1e21_V_per_m2": 2.9, "asymmetry": 0.04, "isotope": "2H", "quadrupole_coupling_size_MHz": 0.201, "highest_NQR_line_MHz": 0.153}, "H4": {"Vzz_1e21_V_per_m2": 2.86, "asymmetry": 0.07, "isotope": "2H", "quadrupole_coupling_size_MHz": 0.197, "highest_NQR_line_MHz": 0.151}, "H5": {"Vzz_1e21_V_per_m2": 2.88, "asymmetry": 0.06, "isotope": "2H", "quadrupole_coupling_size_MHz": 0.199, "highest_NQR_line_MHz": 0.152}, "H6": {"Vzz_1e21_V_per_m2": 2.79, "asymmetry": 0.05, "isotope": "2H", "quadrupole_coupling_size_MHz": 0.193, "highest_NQR_line_MHz": 0.147}, "H7": {"Vzz_1e21_V_per_m2": 2.86, "asymmetry": 0.07, "isotope": "2H", "quadrupole_coupling_size_MHz": 0.197, "highest_NQR_line_MHz": 0.152}, "H8": {"Vzz_1e21_V_per_m2": 2.76, "asymmetry": 0.05, "isotope": "2H", "quadrupole_coupling_size_MHz": 0.191, "highest_NQR_line_MHz": 0.146}, "H9": {"Vzz_1e21_V_per_m2": 2.95, "asymmetry": 0.06, "isotope": "2H", "quadrupole_coupling_size_MHz": 0.204, "highest_NQR_line_MHz": 0.156}, "H10": {"Vzz_1e21_V_per_m2": 2.74, "asymmetry": 0.06, "isotope": "2H", "quadrupole_coupling_size_MHz": 0.189, "highest_NQR_line_MHz": 0.145}, "H11": {"Vzz_1e21_V_per_m2": 2.88, "asymmetry": 0.07, "isotope": "2H", "quadrupole_coupling_size_MHz": 0.199, "highest_NQR_line_MHz": 0.153}, "H12": {"Vzz_1e21_V_per_m2": 2.84, "asymmetry": 0.04, "isotope": "2H", "quadrupole_coupling_size_MHz": 0.196, "highest_NQR_line_MHz": 0.149}, "H13": {"Vzz_1e21_V_per_m2": 2.87, "asymmetry": 0.06, "isotope": "2H", "quadrupole_coupling_size_MHz": 0.199, "highest_NQR_line_MHz": 0.152}, "H14": {"Vzz_1e21_V_per_m2": 2.87, "asymmetry": 0.05, "isotope": "2H", "quadrupole_coupling_size_MHz": 0.198, "highest_NQR_line_MHz": 0.152}, "Cu": {"Vzz_1e21_V_per_m2": -7.81, "asymmetry": 0.19, "Vzz_axis": "at 85° to its shortest bond (to N)", "isotope": "63Cu", "quadrupole_coupling_size_MHz": 41.5, "highest_NQR_line_MHz": 20.9}, "C1": {"Vzz_1e21_V_per_m2": 3.4, "asymmetry": 0.1}, "C2": {"Vzz_1e21_V_per_m2": 2.87, "asymmetry": 0.12}, "C3": {"Vzz_1e21_V_per_m2": -2.45, "asymmetry": 0.63}, "C4": {"Vzz_1e21_V_per_m2": 3.11, "asymmetry": 0.08}, "C5": {"Vzz_1e21_V_per_m2": 2.61, "asymmetry": 0.28}, "C6": {"Vzz_1e21_V_per_m2": 3.29, "asymmetry": 0.06}, "C7": {"Vzz_1e21_V_per_m2": 3.04, "asymmetry": 0.18}, "C8": {"Vzz_1e21_V_per_m2": 2.96, "asymmetry": 0.14}, "C9": {"Vzz_1e21_V_per_m2": 3.22, "asymmetry": 0.01}, "C10": {"Vzz_1e21_V_per_m2": 3.34, "asymmetry": 0.89}, "C11": {"Vzz_1e21_V_per_m2": 3.91, "asymmetry": 0.02}, "C12": {"Vzz_1e21_V_per_m2": 2.81, "asymmetry": 0.18}, "C13": {"Vzz_1e21_V_per_m2": -1.19, "asymmetry": 0.9}, "C14": {"Vzz_1e21_V_per_m2": 3.21, "asymmetry": 0.17}, "C15": {"Vzz_1e21_V_per_m2": 2.18, "asymmetry": 0.59}, "C16": {"Vzz_1e21_V_per_m2": 3.92, "asymmetry": 0.61}, "C17": {"Vzz_1e21_V_per_m2": 3.08, "asymmetry": 0.12}, "C18": {"Vzz_1e21_V_per_m2": 2.47, "asymmetry": 0.06}, "C19": {"Vzz_1e21_V_per_m2": 2.22, "asymmetry": 0.71}, "O": {"Vzz_1e21_V_per_m2": -11.3, "asymmetry": 0.74, "isotope": "17O", "quadrupole_coupling_size_MHz": 6.98, "highest_NQR_line_MHz": 1.93}, "Cl": {"Vzz_1e21_V_per_m2": 9.63, "asymmetry": 0.91, "isotope": "35Cl", "quadrupole_coupling_size_MHz": 19.0, "highest_NQR_line_MHz": 10.8}}}, "ground_state": {"method": "r²SCAN+rVV10", "program": "dft", "energy_above_hull_meV_per_atom": 256, "magnetic_order": "ferromagnetic", "kind_of_order_is_decided_in_this_method": false}, "notes_on_the_results": {"notes": ["By Löwdin's projections, Cu's d orbitals hold 9.35 electrons, and dxy + dx²−y² − (dxz + dyz)/2 − dz² is −0.50, with z along the axis of Vzz. These counts move charge from anions to cations, so they compare only between sites with like neighbours, and to about 0.03 electron. A positive imbalance makes Vzz more positive, but uneven p orbitals, which aren't counted, often outweigh it.", "Where the asymmetry is near 1, Vzz's sign and axis say little.", "The remaining notes are on the crystal's structure and ground state.", "The magnetic order is undecided, since the lowest states are too close to rank with confidence.", "The gap depends on the order: in r²SCAN+rVV10 and on the same k-points, another state, with opposed spins and no net moment, has a gap that is 0.06 eV wider."]}, "run_times": {"this_property": ["r²SCAN+rVV10 single point with electric field gradients (78 atoms, 64 k-points, spin-polarised): 3.4 min on 16 vCPUs (Intel Xeon).", "r²SCAN+rVV10 single point (78 atoms, 64 k-points, spin-polarised): 4.9 min on 16 vCPUs (Intel Xeon).", "Together these used 2.2 vCPU-hours."]}}